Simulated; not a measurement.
{"formula": "Ba3Mn2HfO9", "space_group": "P6_3/mmc", "property": "orbital make-up of the electronic states", "method": {"name": "r²SCAN+U (U = 1.7 eV on Mn), with Löwdin's projections of the states", "program": "our DFT code", "known_error": "In our tests on eleven compounds of Cr to Ni, VASP's U, which acts on other orbitals than our DFT code's, gave the d states 1 to 9 points more of the valence edge, in one made the lowest empty state another band's, and moved the d states' centre up by up to 0.4 eV and the anion's p down by up to 0.6 in the five where those were compared, while another choice of orbitals often changes a share by 10 to 60% of itself."}, "notes": ["Our DFT code projects the states on free atoms' orbitals, made orthogonal by Löwdin's method, and our own script averages over energy, so counts and shares are approximate.", "A shell's centre is the mean energy of the middle 80% of its filled states, over all its element's atoms, and its marks are the means around their 10% and 90% points. Its count includes its share of the bonds, so a formally empty shell has one too.", "What a shell has below the lowest energy that is counted, as in the 2s bands of N, O and F, is left out, so its count can be short.", "Energies are from the valence-band top, and states are counted down to −12 eV, or −17 for Ba 5p. A shell may have gaps between its marks, so its centre is a mean and needn't be a level. Weight in a distant band can pull a mark far out, and the centre too.", "The U lowers the filled states of the shell that it acts on and raises the empty ones, so these figures depend on its size.", "The shares of the highest filled and the lowest empty state are means over any states that are degenerate with them. Those within 0.3 eV can differ, since a flatter band nearby can outweigh that state.", "The rest of the states lies in shells that aren't named, such as most elements' outer s, or in no orbital, as between the atoms. Most metals' empty p shells aren't projected on, so their neighbours' counts and shares take in part of that weight.", "The empty d shell of Ba is projected on for the shares, and not for the counts.", "The d shell of Ba is wide enough to take in part of the neighbours' states, so its weight in the filled states can be too high.", "These states are calculated without spin–orbit coupling, which would split Ba 5p and Hf 5d.", "The remaining notes are on the crystal's structure and ground state.", "In our tests on oxides, the gap in r²SCAN with a U missed measured ones by 0.5 eV on average, and was about as often too wide as too narrow.", "r²SCAN+U can choose the wrong magnetic order, or give one to a crystal that really has none."], "values": {"filled_shells": {"Ba 5p": {"electrons_per_atom": 5.9, "centre_eV": -10.39, "lower_mark_eV": -10.7, "upper_mark_eV": -9.0}, "Mn 3d": {"electrons_per_atom": 4.8, "centre_eV": -3.65, "lower_mark_eV": -5.1, "upper_mark_eV": -0.9}, "Hf 5d": {"electrons_per_atom": 1.9, "centre_eV": -3.03, "lower_mark_eV": -5.9, "upper_mark_eV": -1.4}, "O 2p": {"electrons_per_atom": 5.1, "centre_eV": -2.06, "lower_mark_eV": -4.4, "upper_mark_eV": -0.4}}, "shares_within_0.3_eV_of_the_valence_band_top_percent": {"O 2p": 95, "Mn 3d": 2, "Ba 5d": 1, "the rest": 2}, "shares_within_0.3_eV_of_the_conduction_band_bottom_percent": {"Mn 3d": 55, "O 2p": 34, "Ba 5d": 3, "Hf 5d": 2, "the rest": 6}, "shares_of_the_highest_filled_state_percent": {"O 2p": 99, "the rest": 1}, "shares_of_the_lowest_empty_state_percent": {"Mn 3d": 55, "O 2p": 32, "Ba 5d": 3, "Hf 5d": 3, "the rest": 7}}, "structure": {"cell": {"a": 5.73, "c": 14.01}, "sites": [["Ba", "2b", 0, 0, 0.25], ["Ba", "4f", "1/3", "2/3", 0.0947], ["Mn", "4f", "1/3", "2/3", 0.6588], ["Hf", "2a", 0, 0, 0], ["O", "6h", 0.522, 0.044, 0.25], ["O", "12k", 0.172, 0.344, 0.5845]], "relaxed_in": "r²SCAN+U (U = 1.7 eV on Mn)", "starting_structure": "a guess, made by putting other elements into another crystal's structure, and relaxing or resizing it with learned potentials"}, "ground_state": {"method": "r²SCAN+U", "program": "our DFT code", "energy_above_hull_meV_per_atom": 3, "magnetic_order": "antiferromagnetic"}, "notes_on_the_results": {"notes": ["The highest energy at which Ba 5p holds most of the states is −9.94 eV, and the next band begins 4.60 eV above that."]}, "run_times": {"this_property": ["Our DFT code, r²SCAN+U single point with density of states, 2 runs (30 atoms, 75 k-points, 484-point k-mesh for the density of states, spin-polarised): 2.3 to 2.5 min each on 16 vCPUs (AMD EPYC).", "Of these, the runs added for the analysis of the shells (methods run: r²SCAN+U) used 39 vCPU-minutes.", "Of these, the runs added for the analysis of the band edges (methods run: r²SCAN+U) used 37 vCPU-minutes.", "A calculation may also rest on runs that weren't added for it."]}}